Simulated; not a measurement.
{"material": "amorphous SiO₂/largely crystalline HfO₂ with an oxide layer of 75% Ti and 25% Ho", "family": "dipole layers between amorphous silica and largely crystalline hafnia", "design": {"dopant": "Ho", "codopant": "Ti", "share": 75}, "added_cations_1e14_per_cm2": {"Ho": 1.81, "Ti": 5.44}, "method": "Learned potentials made this structure. NEP89 quenched the two films, and PET-MAD relaxed them, and then, with every mass set to 25 u, melted the middle of the stack at 5000 K, held it at 3200 K for 4.5 ps, cooled it to 1400 K in 9 ps and then to 100 K, and relaxed it. r²SCAN in our DFT code at 500 eV (PAW, Γ point, dipole correction) then relaxed it for up to 12 steps, towards 0.12 eV/Å. Atoms tagged 0 stayed where the potentials put them, and those tagged 2 moved as one body. The undoped stacks' and crystalline oxides' values were calculated beforehand in our DFT code, with the same PAW files. A threshold shift is the vacuum step of a blank, which is the same stack with a layer of HfO₂, less this stack's. The learned potential is poor for open 4f shells, so it melted Y in place of Ho, and only the DFT relaxation tells the two apart. There Ho is trivalent, with its 4f electrons held in the core, so their levels are left out of the gap.", "check_against_measurements": "This method missed its check: for six elements, differences between mean shifts were 0.32 V off, where 0.25 was allowed and predicting no change gives 0.44. That supports a large change's direction, and not its size. The other quantities are unchecked. No measured shift was compared for Ho. Measured with Ti alone, in other stacks: about +0.25 V for 1 nm of its oxide (Maeng et al., Applied Physics Letters 96, 082905, 2010).", "limits": "There is no silicon channel, gate metal or fixed charge, and the layer was put at the interface by hand. The potentials have no explicit long-range electrostatics. PET-MAD's energies favour large dipoles more than r²SCAN's do, so it probably exaggerates differences between layers. The slab's free faces can set its gap. The melt's height is fixed by an assumed volume for each oxide, which the added thickness mostly repeats.", "note": "This is one small glass. Its step scatters from glass to glass by 0.6 to 1.2 V, depending on the layer, so only the mean of many is a prediction. A state's shares are as our DFT code divides it among the atoms, and another division would give other shares.", "caution": "Some of these results are doubtful; see the notes after them.", "zero_of_the_shifts": "The blank only adds HfO₂ to HfO₂, which should shift nothing, yet its vacuum step lies 0.26 ± 0.05 V from that of the stack with no layer, for an unknown cause. So the zero of these shifts is unsure by about that much, and those from the blank were mostly more negative than the measured ones. This layer's mean shift is negative from the blank and positive from the stack with no layer, so the calculation doesn't show which way it moves a threshold.", "threshold_shift_of_all_cells_V": {"mean": -0.212, "standard_error": 0.063, "cells": 127, "mean_from_the_stack_with_no_layer": 0.057}, "r2SCAN": {"vacuum_step_hafnia_less_silica_eV": -1.257, "slab_gap_eV": 3.375, "highest_filled_state_shares": {"Si": 0.0, "O": 0.95, "Hf": 0.04, "Ti": 0.0, "Ho": 0.0}, "lowest_empty_state_shares": {"Si": 0.01, "O": 0.24, "Hf": 0.02, "Ti": 0.72, "Ho": 0.01}, "threshold_shift_V": -0.718, "largest_force_left_eV_per_angstrom": 0.103, "dopants": {"Ho": {"effective_coordination_number": 6.01, "oxygen_bond_angstrom": 2.283, "share_of_its_oxygens_on_Si": 0.23, "share_of_its_oxygens_on_Hf": 0.62}, "Ti": {"effective_coordination_number": 4.64, "oxygen_bond_angstrom": 1.896, "share_of_its_oxygens_on_Si": 0.38, "share_of_its_oxygens_on_Hf": 0.46}}, "Si_O_Si_bridges": 42, "oxygens_on_one_Si": 12, "O_O_bonds": 0}, "structure_from_the_learned_potentials": {"cell_angstrom": [10.5, 10.5, 29.0], "elements": "Si Si O O O Si O Si Si O O Si O O Si O O O O O O Si O O Si Si Si Si O O O Si O O O O Si O Si O O O O O Si O O O Si O O Si O Si O O Si O O O Si O Si O O O O O Si O Si O O O O Hf O Hf O Hf O O Hf O Hf Hf O O Hf O O O Hf O Hf O Hf O O O Hf O Hf O Hf Hf O Hf O O O O O O O O O O O O Hf O O O O Hf Hf O O Hf O O O Hf Hf Hf O Hf O O Hf O O O O O Ti O Ho Ho O O O O Ti O O Ti Ti O O O Ti O O Ti O", "tags": "01101100010001111011011010111101100111011111110010010011101000001100010021211111222212222112121221111122111221211121212122121212122221222111221111111111111111111111111", "positions_angstrom": [[5.265, 9.789, 6.224], [7.597, 5.725, 9.32], [0.596, 5.117, 14.193], [4.364, 3.748, 6.629], [9.315, 9.767, 12.611], [1.388, 2.911, 12.286], [2.082, 4.79, 7.28], [4.171, 7.804, 8.238], [0.012, 1.104, 6.951], [3.867, 8.126, 9.754], [4.382, 6.175, 7.957], [0.307, 8.926, 5.96], [2.952, 1.602, 7.434], [8.15, 0.135, 10.473], [8.643, 9.245, 11.157], [4.226, 1.187, 14.668], [6.585, 6.627, 10.246], [5.263, 8.869, 7.602], [9.39, 2.485, 10.016], [8.682, 1.874, 12.424], [6.665, 4.502, 8.75], [3.399, 8.047, 11.3], [1.798, 2.932, 9.182], [0.81, 10.486, 6.063], [8.276, 1.694, 10.874], [8.231, 9.89, 6.197], [0.743, 2.099, 15.291], [6.311, 7.21, 11.732], [4.176, 1.469, 11.777], [1.569, 1.442, 11.578], [0.596, 0.721, 8.449], [5.972, 6.293, 14.574], [2.833, 3.655, 12.38], [3.448, 6.298, 5.588], [4.139, 8.991, 5.298], [7.426, 8.402, 11.918], [2.918, 0.553, 11.313], [6.906, 2.46, 10.597], [2.056, 1.378, 8.767], [2.294, 6.918, 11.544], [9.19, 8.357, 9.866], [7.639, 2.078, 17.98], [8.646, 5.086, 10.415], [4.882, 3.891, 10.791], [9.861, 4.019, 10.225], [2.931, 9.533, 11.84], [1.498, 8.148, 5.169], [10.365, 4.466, 8.756], [5.526, 2.126, 14.593], [6.758, 9.815, 5.538], [2.825, 8.132, 7.379], [5.944, 3.349, 9.673], [8.307, 6.558, 8.049], [2.994, 7.885, 5.772], [4.837, 7.766, 12.013], [2.945, 0.439, 9.7], [4.323, 3.071, 12.091], [8.932, 0.849, 6.588], [9.954, 7.09, 12.59], [9.318, 9.075, 5.27], [3.603, 5.219, 6.849], [0.397, 2.699, 6.841], [4.455, 2.186, 7.236], [5.073, 0.924, 6.399], [6.587, 4.998, 15.344], [0.412, 4.006, 11.497], [5.297, 2.321, 8.635], [10.45, 8.149, 7.378], [1.056, 3.74, 7.949], [6.56, 6.24, 13.018], [9.045, 8.014, 8.208], [8.076, 9.159, 7.63], [2.101, 5.669, 23.772], [1.647, 0.882, 15.779], [9.097, 5.668, 23.768], [9.201, 8.506, 18.625], [2.077, 9.803, 20.181], [3.9, 5.92, 19.637], [9.079, 7.067, 20.053], [7.405, 0.753, 19.719], [9.09, 2.859, 23.828], [2.096, 0.418, 23.778], [0.348, 1.71, 23.406], [0.352, 0.456, 21.822], [5.523, 3.294, 18.119], [9.103, 9.548, 22.308], [9.102, 0.42, 23.779], [0.347, 3.183, 22.019], [3.849, 6.958, 23.404], [6.93, 4.778, 18.028], [5.591, 4.519, 20.137], [5.598, 8.108, 23.831], [7.274, 5.922, 19.715], [5.594, 0.418, 23.764], [0.332, 0.719, 19.72], [7.357, 0.451, 21.822], [2.1, 4.296, 22.3], [0.328, 9.838, 18.263], [0.2, 2.173, 18.223], [0.329, 7.378, 18.222], [3.84, 0.74, 19.727], [3.682, 9.918, 18.275], [9.094, 4.294, 22.302], [7.335, 5.705, 21.822], [0.388, 5.974, 19.735], [3.483, 0.351, 16.327], [3.791, 7.284, 18.06], [5.592, 4.298, 22.304], [2.101, 2.86, 23.828], [9.08, 9.811, 20.205], [2.099, 8.11, 23.83], [7.674, 9.949, 18.095], [2.116, 4.531, 20.112], [5.66, 9.899, 20.106], [7.353, 8.429, 22.019], [9.038, 4.491, 19.987], [5.594, 5.666, 23.782], [9.083, 1.868, 20.007], [3.837, 0.449, 21.816], [9.034, 4.269, 16.747], [5.6, 9.54, 22.301], [5.591, 2.858, 23.828], [1.77, 7.549, 14.09], [3.85, 8.425, 22.011], [5.584, 1.873, 19.556], [3.844, 1.709, 23.398], [2.094, 8.506, 18.495], [3.846, 3.173, 22.003], [5.646, 7.066, 19.838], [7.348, 6.958, 23.406], [0.352, 8.429, 22.009], [0.353, 5.706, 21.817], [7.341, 3.178, 22.009], [2.033, 3.326, 18.356], [0.352, 6.962, 23.4], [2.1, 9.546, 22.302], [3.853, 5.702, 21.82], [7.261, 0.677, 16.422], [3.624, 1.922, 17.742], [2.112, 1.864, 19.826], [7.344, 1.712, 23.4], [9.104, 8.108, 23.831], [2.698, 8.903, 16.288], [2.14, 7.065, 19.963], [1.797, 6.098, 16.405], [7.644, 7.192, 17.944], [8.774, 0.768, 13.862], [6.874, 7.426, 15.323], [5.614, 8.593, 18.195], [8.675, 7.976, 14.141], [1.2, 3.386, 16.186], [5.873, 2.519, 16.164], [3.842, 4.447, 18.148], [9.633, 1.665, 15.247], [0.287, 5.15, 15.952], [5.289, 3.214, 13.401], [6.943, 1.272, 14.35], [2.827, 7.255, 15.495], [7.822, 5.73, 16.516], [0.889, 2.481, 13.728], [8.4, 9.912, 15.201], [5.571, 10.245, 16.546], [1.01, 6.417, 12.871], [4.404, 6.548, 14.784], [0.414, 4.649, 18.235], [9.259, 3.284, 18.491], [9.369, 6.534, 15.734]]}, "structure_after_r2SCAN": {"cell_angstrom": [10.5, 10.5, 29.0], "elements": "Si Si O O O Si O Si Si O O Si O O Si O O O O O O Si O O Si Si Si Si O O O Si O O O O Si O Si O O O O O Si O O O Si O O Si O Si O O Si O O O Si O Si O O O O O Si O Si O O O O Hf O Hf O Hf O O Hf O Hf Hf O O Hf O O O Hf O Hf O Hf O O O Hf O Hf O Hf Hf O Hf O O O O O O O O O O O O Hf O O O O Hf Hf O O Hf O O O Hf Hf Hf O Hf O O Hf O O O O O Ti O Ho Ho O O O O Ti O O Ti Ti O O O Ti O O Ti O", "tags": "01101100010001111011011010111101100111011111110010010011101000001100010021211111222212222112121221111122111221211121212122121212122221222111221111111111111111111111111", "positions_angstrom": [[5.265, 9.789, 6.224], [7.601, 5.721, 9.301], [0.713, 5.016, 14.043], [4.364, 3.748, 6.629], [9.425, 9.713, 12.512], [1.397, 2.869, 12.216], [2.082, 4.79, 7.28], [4.171, 7.804, 8.238], [0.012, 1.104, 6.951], [3.907, 8.158, 9.746], [4.382, 6.175, 7.957], [0.307, 8.926, 5.96], [2.952, 1.602, 7.434], [8.132, 0.114, 10.425], [8.675, 9.24, 11.104], [4.362, 1.038, 14.502], [6.602, 6.671, 10.179], [5.263, 8.869, 7.602], [9.345, 2.475, 9.913], [8.771, 1.837, 12.336], [6.665, 4.502, 8.75], [3.443, 8.046, 11.284], [1.808, 2.932, 9.176], [0.81, 10.486, 6.063], [8.274, 1.674, 10.812], [8.231, 9.89, 6.197], [0.836, 1.979, 15.198], [6.351, 7.222, 11.675], [4.21, 1.462, 11.682], [1.602, 1.415, 11.486], [0.596, 0.721, 8.449], [6.055, 6.203, 14.448], [2.839, 3.614, 12.341], [3.448, 6.298, 5.588], [4.139, 8.991, 5.298], [7.459, 8.413, 11.884], [2.956, 0.527, 11.255], [6.896, 2.447, 10.597], [2.056, 1.378, 8.767], [2.346, 6.9, 11.473], [9.231, 8.345, 9.842], [7.765, 1.96, 17.823], [8.632, 5.07, 10.404], [4.887, 3.914, 10.766], [9.832, 3.992, 10.194], [2.982, 9.525, 11.833], [1.498, 8.148, 5.169], [10.365, 4.466, 8.756], [5.633, 2.02, 14.454], [6.758, 9.815, 5.538], [2.825, 8.132, 7.379], [5.948, 3.35, 9.665], [8.307, 6.558, 8.049], [2.994, 7.885, 5.772], [4.876, 7.752, 11.998], [2.956, 0.397, 9.649], [4.335, 3.052, 12.038], [8.932, 0.849, 6.588], [9.984, 7.004, 12.473], [9.318, 9.075, 5.27], [3.603, 5.219, 6.849], [0.397, 2.699, 6.841], [4.455, 2.186, 7.236], [5.073, 0.924, 6.399], [6.688, 4.897, 15.184], [0.396, 3.938, 11.444], [5.297, 2.321, 8.635], [10.45, 8.149, 7.378], [1.056, 3.74, 7.949], [6.657, 6.197, 12.901], [9.045, 8.014, 8.208], [8.076, 9.159, 7.63], [2.24, 5.492, 23.578], [1.782, 0.777, 15.638], [9.236, 5.492, 23.574], [9.332, 8.358, 18.442], [2.216, 9.648, 19.992], [4.04, 5.778, 19.451], [9.21, 6.916, 19.87], [7.539, 0.603, 19.544], [9.229, 2.682, 23.634], [2.235, 0.241, 23.584], [0.487, 1.533, 23.212], [0.491, 0.28, 21.628], [5.652, 3.159, 17.974], [9.243, 9.371, 22.114], [9.241, 0.243, 23.586], [0.486, 3.006, 21.826], [3.988, 6.781, 23.21], [7.055, 4.647, 17.842], [5.732, 4.356, 19.941], [5.738, 7.931, 23.637], [7.408, 5.779, 19.532], [5.734, 0.241, 23.57], [0.474, 0.568, 19.529], [7.496, 0.274, 21.628], [2.239, 4.119, 22.107], [0.464, 9.697, 18.073], [0.333, 2.027, 18.037], [0.464, 7.235, 18.052], [3.978, 0.588, 19.55], [3.825, 9.768, 18.1], [9.234, 4.117, 22.108], [7.474, 5.528, 21.628], [0.528, 5.832, 19.556], [3.621, 0.219, 16.169], [3.943, 7.152, 17.903], [5.731, 4.121, 22.111], [2.24, 2.684, 23.635], [9.219, 9.655, 20.015], [2.238, 7.934, 23.636], [7.809, 9.813, 17.91], [2.25, 4.378, 19.922], [5.801, 9.732, 19.907], [7.493, 8.252, 21.825], [9.162, 4.331, 19.806], [5.733, 5.489, 23.589], [9.226, 1.713, 19.825], [3.976, 0.272, 21.623], [9.168, 4.169, 16.571], [5.739, 9.363, 22.107], [5.731, 2.682, 23.635], [1.774, 7.525, 13.986], [3.989, 8.248, 21.817], [5.721, 1.708, 19.385], [3.983, 1.532, 23.204], [2.231, 8.356, 18.322], [3.985, 2.996, 21.809], [5.791, 6.916, 19.66], [7.487, 6.781, 23.212], [0.491, 8.252, 21.815], [0.493, 5.529, 21.623], [7.481, 3.002, 21.816], [2.173, 3.183, 18.174], [0.491, 6.785, 23.206], [2.24, 9.37, 22.109], [3.992, 5.525, 21.626], [7.365, 0.561, 16.27], [3.77, 1.783, 17.574], [2.247, 1.71, 19.635], [7.484, 1.535, 23.206], [9.243, 7.932, 23.638], [2.811, 8.771, 16.138], [2.28, 6.914, 19.784], [1.927, 5.977, 16.273], [7.77, 7.061, 17.77], [8.905, 0.701, 13.75], [6.941, 7.336, 15.212], [5.744, 8.455, 18.032], [8.73, 7.896, 14.021], [1.329, 3.284, 16.039], [5.989, 2.399, 16.018], [3.971, 4.31, 17.97], [9.729, 1.54, 15.204], [0.393, 5.06, 15.805], [5.328, 3.16, 13.328], [7.056, 1.184, 14.194], [2.899, 7.144, 15.328], [7.93, 5.612, 16.357], [0.886, 2.37, 13.631], [8.482, 9.808, 15.034], [5.692, 10.106, 16.396], [1.054, 6.373, 12.77], [4.476, 6.425, 14.615], [0.539, 4.506, 18.066], [9.393, 3.138, 18.32], [9.473, 6.436, 15.562]]}, "notes_on_the_results": {"known_limit": "Where our DFT code holds a lanthanide's 4f shell in the core, it uses pslibrary's PAW files with an added f projector. That projector was set by agreement with VASP, so a repeat in VASP isn't wholly independent. "}, "run_times": ["melt and quench of 2 cells with the learned potential PET-MAD, 64 runs (167 atoms): 1,998 to 6,622 s each on 4 vCPUs (AMD EPYC, Intel Xeon).", "r²SCAN relaxation in our DFT code, 128 runs (167 atoms): 124 to 1,223 s each on 16 vCPUs (AMD EPYC, Intel Xeon).", "HSE06 single point in our DFT code, 4 runs (167 atoms): 518 to 1,206 s each on 16 vCPUs (AMD EPYC, Intel Xeon)."]}